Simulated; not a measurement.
{"formula": "Eu5Pt4", "space_group": "Pnma", "property": "magnetic ground state among collinear orders", "method": {"name": "r²SCAN", "program": "dft", "known_error": "On compounds whose moments are Eu's in our tests, it told rightly whether a magnet has a net moment or is an antiferromagnet in 40 of 65, gave a net moment to 25 of the 51 antiferromagnets, and gave moments to all 6 that have no magnetic order. Its competing phases and elements may have used any of our builds. Put on one zero, their energies agreed within 0.13 meV per atom in nine of ten, but about one magnetic run in fifty ended in another state."}, "notes": ["The moments are spins alone, and a site's is that within a sphere whose radius is about 0.4 of its atom's shortest bond.", "A label such as Eu1 counts that element's sites, in the structure's order.", "The values with spin–orbit coupling rest on a further run, with no atom moved and the spins started along c. All the others leave it out.", "The polarisation is averaged over about 0.1 eV.", "Eu's filled 4f levels lie too high, and can add states of one spin at the Fermi level, so the polarisation may be far too large.", "r²SCAN puts Eu's filled 4f levels too high, which narrows the gap of a compound of divalent Eu or closes it, and its volume can be 5% too small.", "r²SCAN can choose the wrong magnetic order in a metal."], "caution": "Some of these results are doubtful; see the notes after them.", "structure": {"cell": {"a": 7.68, "b": 15.058, "c": 7.881}, "sites": [["Eu", "4c", 0.1703, 0.25, 0.0103], ["Eu", "8d", -0.0091, 0.0965, 0.3203], ["Eu", "8d", 0.1665, 0.6213, 0.1707], ["Pt", "4c", 0.0394, 0.25, 0.612], ["Pt", "4c", 0.2904, 0.25, 0.3657], ["Pt", "8d", 0.1676, 0.0414, 0.9693]], "relaxed_in": "r²SCAN", "starting_structure": "a calculated one from the Materials Project"}, "values": {"magnetic_order": "ferromagnetic", "kind_of_order_is_decided_in_this_method": true, "net_moment_μB_per_formula_unit": 35.09, "magnetisation_T": 1.8, "site_moments_μB": {"Eu1": 6.77, "Eu2": 6.81, "Eu3": 6.71, "Pt1": -0.1, "Pt2": -0.11, "Pt3": -0.1}, "spin_polarisation_at_fermi_level_percent": 70, "with_spin_orbit": {"sizes_of_spin_moments_μB": {"Eu": 6.71}, "net_spin_moment_μB_per_formula_unit": 34.8}, "without_it_on_the_same_k_points": {"sizes_of_spin_moments_μB": {"Eu": {"from": 6.71, "to": 6.81}}, "net_spin_moment_μB_per_formula_unit": 35.14}, "list_of_orders": [{"order": "parallel spins", "energy_meV_per_magnetic_atom": 0}, {"order": "spins opposed in half of the Eu1–Eu3 pairs at 3.53 Å, half of the Eu1–Eu2 pairs at 3.63 Å and all of the Eu2–Eu3 pairs at 3.74 Å", "energy_meV_per_magnetic_atom": 22}, {"order": "spins opposed in all of the Eu1–Eu3 pairs at 3.53 Å and all of the Eu1–Eu2 pairs at 3.63 Å", "energy_meV_per_magnetic_atom": 23}]}, "ground_state": {"method": "r²SCAN", "program": "dft", "energy_above_hull_meV_per_atom": 0}, "notes_on_the_results": {"notes": ["By their coarse meshes of k-points, the list's energies can be several meV off.", "This is the lowest state found from 18 collinear starts. The list's distances and energies, per Eu, are from rougher runs with fewer k-points, on the structure relaxed from parallel spins. With the full k-points, and relaxed only where that promised a gain, the best other state lies 22 meV per Eu higher. The list leaves out further states, from +23 up.", "Spin–orbit coupling takes the ground state's density of states at the Fermi level from 1.00 to 2.01 per eV per atom. So large a change may come from a sharp peak, and is then unreliable."]}}